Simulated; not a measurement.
{"formula": "BaIr6Al12", "space_group": "R-3m", "property": "Mössbauer parameters", "of": {"nucleus": "193Ir"}, "method": {"name": "r²SCAN", "program": "dft", "known_error": "These runs use's own PAW data, which differ from the ground state's."}, "notes": ["Spin–orbit coupling is left out, which can move the gradients at and beside Ir. In our tests it moved some heavy elements' by next to nothing, and Bi's in Bi₂Se₃ by over half."], "values": {"sites": {"Ir": {"isomer_shift_mm_per_s": 0.72, "quadrupole_splitting_mm_per_s": -1.53, "Vzz_1e21_V_per_m2": -9.23, "asymmetry": 0.68, "Vzz_axis": "along c"}}}, "structure": {"cell": {"a": 11.493, "c": 8.56}, "sites": [["Ba", "3a", 0, 0, 0], ["Ir", "18h", 0.1362, 0.8638, 0.5973], ["Al", "18g", 0.379, 0, 0.5], ["Al", "18h", 0.0956, 0.9044, 0.3248]], "relaxed_in": "r²SCAN", "starting_structure": "a calculated one from the Alexandria database"}, "ground_state": {"method": "r²SCAN", "program": "dft", "energy_above_hull_meV_per_atom": 32, "magnetic_order": "none"}, "notes_on_the_results": {"notes": ["The parameters are for atoms at rest. Velocities are for the γ ray of 73 keV. The splitting has the sign of eQVzz, for the ground level's tabulated quadrupole moment Q of +751 mb (Stone, IAEA, INDC(NDS)-0833, 2021).", "By Löwdin's projections in the DFT code, Ir's d orbitals hold 8.26 electrons, and dxy + dx²−y² − (dxz + dyz)/2 − dz² is +0.07, with z along the axis of Vzz. These counts move charge from anions to cations, so they compare only between sites with like neighbours, and to about 0.03 electron. A positive imbalance makes Vzz more positive, but uneven p orbitals, which aren't counted, often outweigh it.", "The isomer shift is against Ir metal, from the density at the nucleus by a straight line that is fitted to the measured shifts of 7 sites. So few sites make the known error itself unsure, and five of them are complex ions, which we calculated in salts of our own choice."]}, "run_times": {"this_property": ["r²SCAN single point with electric field gradients (19 atoms, 9×9×9 k-mesh): 30 s on 4 vCPUs (AMD EPYC).", "r²SCAN single point with electric field gradients on a coarser k-mesh as a check (19 atoms, 7×7×7 k-mesh): 35 s on 4 vCPUs (Intel Xeon).", "r²SCAN single point (19 atoms, 7×7×7 k-mesh): 11 s on 16 vCPUs (AMD EPYC).", "Together these used 7.3 vCPU-minutes."]}}